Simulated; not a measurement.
{"formula": "Cu2ZnSnSe4", "space_group": "I-4", "property": "point defect", "of": {"defect": "Zn vacancy"}, "method": {"name": "HSE06 supercell at one k-point, with the atoms relaxed from where r²SCAN left them after a search in PBEsol, and corrected for its size, with r²SCAN's changes of energy in a larger supercell of 96 atoms", "program": "VASP 6.6.1, with our DFT code for the band gap and the permittivities, and pydefect 0.10.1 for the correction", "known_error": "This sort of defect wasn't checked systematically, but donors' levels deeper than 0.1 eV were 0.3 eV from measured ones on average, and anion vacancies' 0.5 eV; those tests had no larger supercell, no relaxation in the hybrid and no host whose gap r²SCAN closes."}, "notes": ["Charges from +2 to −2 were calculated, in a supercell of 48 atoms whose images lie 10.7 Å apart. There, at one mean-value k-point, away from Γ, VASP relaxed nine defect structures with PBEsol, and then, with r²SCAN, the best at each charge that the defect held. A relaxation stops, often at its first step in the second functional, once it is predicted to gain under 4 meV more in the first or 8 meV in the second, and that gain is counted. One that runs out of steps may have up to 50 meV left. The size correction (after Kumagai and Oba) uses a static permittivity of 13.8 to 13.9 by axis, from our DFT code's perturbation theory with r²SCAN. That functional gives this crystal a direct gap of only 0.07 eV, so the permittivity is a rough one, from a coarse k-mesh that avoids the points of high symmetry.", "At a charge of 0 or above, the vacancy's holes can bond the anions around it in many ways. So further starting structures brought those anions together, or moved one towards the empty site. The most promising new structures, if any, were also relaxed in r²SCAN, and count where it finds them clearly lower. A still lower one isn't ruled out.", "The values leave out spin–orbit coupling.", "The remaining notes are on the crystal's structure and ground state.", "r²SCAN puts Cu's and Ag's filled d levels too high, so such a compound's gap is typically 0.6 to 1.1 eV too narrow, and can close."], "caution": "Some of these results are doubtful; see the notes after them.", "structure": {"cell": {"a": 5.699, "c": 11.383}, "sites": [["Cu", "2a", 0, 0, 0], ["Cu", "2c", 0, 0.5, 0.25], ["Zn", "2b", 0, 0, 0.5], ["Sn", "2d", 0, 0.5, 0.75], ["Se", "8g", 0.2332, 0.2591, 0.1201]], "relaxed_in": "r²SCAN", "starting_structure": "a calculated one from the Materials Project"}, "values": {"host_band_gap_eV": 0.99, "stable_charges": [0, -1, -2], "further_charges_may_be_stable": true, "transition_levels": [{"charges": "0/-1", "above_valence_band_eV": null, "below_conduction_band_eV": null}, {"charges": "-1/-2", "above_valence_band_eV": null, "below_conduction_band_eV": null}]}, "ground_state": {"method": "r²SCAN", "program": "our DFT code", "energy_above_hull_meV_per_atom": 6, "magnetic_order": "none"}, "notes_on_the_results": {"notes": ["VASP then relaxed the perfect cell and two of the defect's structures in HSE06, on the same lattice. The perfect cell's atoms moved by up to 0.03 Å, which gained 0.13 eV, and the defect's structures were given the same moves beforehand. The valence-band top is the perfect cell's highest level, moved by r²SCAN's step from its k-point to the true top. The gap of 0.99 eV is HSE06's by our DFT code on r²SCAN's structure, plus the 0.21 eV by which relaxing widened it at the cell's k-point.", "A carrier is widely spread in the hybrid. In so small a cell its exchange with itself and the size correction then make its level too deep, so that isn't settled. In our tests such acceptors came out 0.15 to 0.35 eV deeper than measured.", "With r²SCAN, VASP also relaxed the states that are stable or nearly so in a larger supercell, of 96 atoms whose images lie 13.4 Å apart, and corrected them likewise. That changed their energies by −0.01 eV at −2. HSE06 wasn't run in that cell, and its energies at those charges are given the same changes.", "As the Fermi level rises through the gap, the defect's charge goes from 0 to −1, then −2. (0/−1) isn't settled: at a charge of 0, a further hole may well be held like the one before it, but this method can't show by how much. (−1/−2) isn't settled, and came out 0.46 eV above the valence-band top and 0.53 eV below the conduction-band bottom. It isn't known whether the defect can turn positive.", "Counting from the valence-band top, the study from r²SCAN's energies, in HSE06's gap of 0.78 eV on r²SCAN's structure, has (0/−1) shallow, about 0.027 eV from the valence-band top by a hydrogen-like model; (−1/−2) shallow, about 0.11 eV from the valence-band top by a hydrogen-like model.", "At a charge of −2, its 4 nearest Se (at first 2.46 Å away) move about 0.2 Å inwards. At a charge of −1, with one unpaired electron and 44% of the atoms' spin on two Se and four Cu, its 4 nearest Se (at first 2.46 Å away) move about 0.15 Å inwards.", "The defect's own relaxation in HSE06 gained 0.01 eV at −1 and 0.01 eV at −2. At a charge of −1 a carrier has a wide orbital, which in so small a cell gains up to 0.12 eV too much by exchange with itself, so it may be bound that much less.", "The following capture's numbers are only for information, and aren't settled, since its level isn't. At a charge of −1 the defect can capture an electron from the conduction-band bottom, which frees 0.53 eV. The atoms then move, by 1.1 amu^½ Å in mass-weighted distance, and give 0.07 eV to phonons, so the emission peaks at 0.46 eV. Of that relaxation, 0.04 eV is the correction for the cell's size, mostly for the ions' polarisation beyond it. The motion and its forces are only those within the cell. They relax too little within the cell for the phonons' energy to be told from noise, but by a classical estimate the band is 0.14 eV wide at half its height at 300 K. As it came, that energy is 23 meV, for a Huang–Rhys factor of 3.1, which is only for information. The two states' parabolas cross 0.75 eV up, which is the classical barrier to capture without light. Any error in HSE06's gap passes into these energies.", "The study in r²SCAN has these doubts, which the hybrid hasn't tested. With the Fermi level at the conduction-band bottom, Cu on Zn's site and a distant vacancy of Cu together cost 0.5 eV less, so there this vacancy may turn into such a pair."]}, "run_times": {"this_property": ["Our DFT code, r²SCAN single point (8 atoms, 4×4×4 k-mesh): 9 s on 4 vCPUs (AMD EPYC).", "Our DFT code, HSE06 single point with band energies, 2 runs (8 atoms, 75 k-points): 54 s (bands at 1 k-point) and 71 s (bands at 3 k-points) on 16 vCPUs (AMD EPYC).", "Our DFT code, HSE06 single point (8 atoms, 75 k-points): 39 s on 16 vCPUs (AMD EPYC).", "Our DFT code, r²SCAN single point with band energies (8 atoms, 5×5×5 k-mesh, bands at 4 k-points): 10 s on 4 vCPUs (AMD EPYC).", "Our DFT code, r²SCAN DFPT permittivity and Born charges with their ground state (8 atoms, 4×4×4 k-mesh): 3.3 min on 16 vCPUs (AMD EPYC).", "Our DFT code, r²SCAN DFPT Γ-point phonons with their ground state (8 atoms, 4×4×4 k-mesh): 13 min on 16 vCPUs (AMD EPYC).", "pydefect, finite-size charge corrections, 10 runs: 2 to 3 s each on 4 vCPUs, summing to 21 s.", "Its runs, timed or not, include those on the perfect crystal, and the semilocal search for the defect's structures."]}}